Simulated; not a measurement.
{"material": "amorphous Zn₅₆Ga₂₄In₁₀Sn₁₀ oxide", "family": "amorphous oxide semiconductors", "design": {"base": "Zn", "second": "In", "second_percent": 10, "third": "Ga", "third_percent": 24, "fourth": "Sn", "fourth_percent": 10}, "nominal_atomic_percent": {"Ga": 10.57, "In": 4.41, "O": 55.95, "Sn": 4.41, "Zn": 24.67}, "method": "One cell of this glass, which learned potentials quenched from the melt and DFT then relaxed. One cell's values scatter about the glass's. Springs kept the hot anions from pairing. So fast a quench leaves more disorder than a real glass has, and the composition may really crystallise or unmix. VASP then calculated the cells in r²SCAN+rVV10 at one k-point, without spin. A cell counts as relaxed if no force is over 0.15 eV/Å. A learned potential proposes how the ions follow a strain or a field, and directions in which it slides are pinned. That can leave one cell's modulus a fifth too high. The moduli are Voigt's averages, an upper bound. Neighbours are counted within 1.32 times the cation's usual distance to its three nearest anions, and their means are over the cations. The mean bond length averages each kind of bond's median. The formation energy is from the elements' crystals and molecules, whose runs had their own cutoff and k-meshes, with no correction. The electrons' responses are plain r²SCAN's. ε∞ is from our DFT code, by perturbation theory on a 3×3×3 mesh, with the cells as VASP had relaxed them. The ions' part of κ is VASP's, with Born charges from a finite field at one k-point. The spectrum is VASP's, of independent electrons on a 3×3×3 mesh, with the empty bands raised by HSE06's shift. Tauc's line is fitted where α is 30,000 to 200,000 per cm, and no gap is given where it ends well below the cells' lowest transitions. The index is at 633 nm, from our DFT code's ε∞, with that spectrum's dispersion.", "check_against_measurements": {"summary": "Against measurements on dense films and bulk glasses of oxides and oxynitrides, this method's mean error, and its root-mean-square error in a change, were: density 1% low and 5% (45 cases); Young's modulus 18% low and 21% (29 cases); index 1% high and 3% (34 cases); dielectric constant κ 3% low and 37% (76 cases); Tauc gap 13% low and 23% (31 cases, and 1 with no value). Over amorphous materials of all sorts, they were 1% high and 2% for 50 bond lengths, and 1% high and 13% for 53 coordination numbers. No formation energy or thermal conductivity was compared. Those cases had ε∞ from VASP's finite field at one k-point, so the index and κ with our DFT code's ε∞ haven't been compared with measurements.", "properties": {"density": {"bar": "met", "least_change_taken_as_resolved": "12%"}, "Young's modulus": {"bar": "missed, with an error in a change of 21% (23% among films), against a bar of 11% and 64% for predicting no change", "least_change_taken_as_resolved": "26%"}, "refractive index": {"bar": "missed, with an error in a change of 4.1% among films, against a bar of 3.5% and 19% for predicting no change", "least_change_taken_as_resolved": "7%"}, "dielectric constant κ": {"bar": "missed, with an error in a change of 37% (45% among films), against a bar of 15% and 90% for predicting no change", "least_change_taken_as_resolved": "57%"}, "mean bond length": {"bar": "missed, with an error in a change of 2.7% among films, against a bar of 2% and 22% for predicting no change", "least_change_taken_as_resolved": "4%"}, "mean coordination number": {"bar": "missed, with an error in a change of 13% (15% among films), against a bar of 10% and 69% for predicting no change", "least_change_taken_as_resolved": "17%"}}}, "atoms_in_the_cell": {"Ga": 10, "In": 4, "O": 55, "Sn": 5, "Zn": 24}, "density_g_per_cm3": 5.837, "youngs_modulus_gpa": 103.132, "mean_coordination": 4.628, "mean_bond_length_angstrom": 1.993, "formation_energy_ev_per_atom": -1.718, "static_dielectric_constant": 15.487, "refractive_index": 2.083, "bulk_modulus_gpa": 107.789, "shear_modulus_gpa": 38.467, "electronic_dielectric_constant": 4.128, "hse06_gap_between_levels_at_gamma_ev": 2.701, "failures": [], "structure_from_the_learned_potential": {"cubic_cell_side_angstrom": 10.62, "positions_angstrom": {"Ga": [[10.084, 9.854, 2.697], [8.557, 3.606, 8.681], [9.938, 1.19, 6.626], [1.413, 4.317, 2.77], [4.197, 1.071, 6.218], [1.387, 0.406, 8.794], [1.676, 7.695, 8.909], [0.979, 6.776, 5.687], [6.835, 8.296, 7.762], [4.336, 0.156, 3.438]], "In": [[9.649, 6.529, 3.049], [4.11, 9.556, 8.825], [7.409, 6.609, 0.525], [7.012, 0.795, 5.083]], "O": [[7.962, 5.376, 2.724], [2.516, 4.068, 1.315], [5.91, 0.793, 6.861], [1.36, 5.043, 6.323], [6.023, 7.414, 1.934], [8.928, 8.559, 3.386], [6.614, 3.384, 8.457], [3.27, 0.632, 7.917], [3.371, 9.458, 2.363], [0.731, 0.347, 3.45], [3.63, 7.175, 9.485], [8.73, 2.003, 7.701], [8.012, 2.199, 3.865], [1.108, 8.358, 4.619], [2.131, 9.393, 9.424], [7.29, 4.38, 5.622], [4.653, 2.134, 10.089], [7.698, 9.799, 8.403], [5.064, 5.071, 10.573], [2.701, 4.144, 9.108], [1.087, 6.116, 3.179], [10.359, 7.928, 8.888], [3.619, 2.893, 6.549], [0.492, 10.362, 7.014], [9.809, 6.645, 5.24], [8.817, 10.523, 5.632], [3.678, 7.238, 4.315], [10.283, 10.559, 9.631], [7.759, 4.536, 10.527], [4.643, 5.663, 7.117], [6.882, 7.096, 9.172], [3.357, 10.495, 5.07], [9.177, 0.665, 1.897], [5.122, 1.677, 4.535], [9.867, 3.163, 10.081], [10.365, 3.647, 2.5], [5.124, 4.588, 3.733], [2.265, 3.458, 4.129], [3.462, 1.449, 2.416], [0.714, 8.864, 1.686], [10.612, 2.273, 5.311], [7.39, 1.406, 10.388], [8.202, 8.773, 0.714], [3.35, 6.844, 1.63], [7.594, 7.566, 6.304], [1.28, 6.187, 9.972], [6.334, 2.912, 1.914], [5.257, 9.65, 10.49], [5.072, 8.591, 7.292], [9.527, 6.355, 0.83], [6.261, 10.394, 3.179], [9.246, 5.139, 8.024], [1.735, 1.37, 10.535], [1.025, 2.203, 7.787], [2.128, 7.351, 7.093]], "Sn": [[3.062, 5.551, 0.059], [2.222, 7.871, 3.0], [6.173, 3.306, 10.541], [7.0, 3.936, 3.668], [1.635, 3.125, 6.011]], "Zn": [[3.262, 2.313, 0.729], [7.194, 8.869, 2.453], [2.781, 5.4, 7.597], [7.124, 9.983, 10.316], [9.323, 4.304, 1.056], [7.277, 1.225, 2.062], [5.257, 6.186, 8.885], [4.485, 8.363, 0.99], [7.067, 1.194, 8.318], [3.684, 2.516, 8.51], [4.053, 3.008, 3.534], [1.448, 10.189, 5.227], [4.107, 7.421, 6.139], [1.066, 3.144, 9.55], [8.898, 8.575, 5.369], [9.428, 1.313, 0.001], [8.438, 5.775, 6.388], [10.111, 8.754, 0.086], [10.026, 1.98, 3.449], [5.805, 4.18, 6.785], [10.002, 6.084, 9.487], [1.926, 0.226, 1.702], [4.869, 6.33, 3.078], [9.594, 9.511, 8.09]]}}, "structure_relaxed_by_dft": {"cubic_cell_side_angstrom": 10.611, "positions_angstrom": {"Ga": [[10.071, 9.851, 2.707], [8.526, 3.61, 8.679], [9.928, 1.198, 6.609], [1.418, 4.319, 2.783], [4.21, 1.07, 6.213], [1.385, 0.41, 8.795], [1.687, 7.695, 8.914], [0.967, 6.774, 5.694], [6.824, 8.291, 7.755], [4.331, 0.156, 3.427]], "In": [[9.636, 6.522, 3.047], [4.114, 9.565, 8.816], [7.402, 6.596, 0.52], [7.018, 0.792, 5.064]], "O": [[7.953, 5.368, 2.72], [2.532, 4.068, 1.333], [5.924, 0.762, 6.845], [1.365, 5.042, 6.333], [6.022, 7.398, 1.919], [8.919, 8.545, 3.385], [6.572, 3.369, 8.441], [3.269, 0.638, 7.903], [3.366, 9.449, 2.352], [0.734, 0.354, 3.46], [3.636, 7.163, 9.477], [8.727, 1.996, 7.706], [8.014, 2.197, 3.859], [1.1, 8.357, 4.616], [2.144, 9.395, 9.446], [7.24, 4.349, 5.632], [4.649, 2.104, 10.093], [7.69, 9.796, 8.396], [5.065, 5.064, 10.562], [2.711, 4.147, 9.113], [1.085, 6.117, 3.184], [10.357, 7.918, 8.865], [3.678, 2.917, 6.559], [0.497, 10.362, 7.018], [9.786, 6.626, 5.238], [8.83, 10.517, 5.598], [3.676, 7.247, 4.304], [10.273, 10.538, 9.632], [7.75, 4.521, 10.509], [4.637, 5.667, 7.09], [6.887, 7.077, 9.16], [3.358, 10.484, 5.067], [9.171, 0.671, 1.892], [5.129, 1.691, 4.53], [9.865, 3.166, 10.072], [10.355, 3.652, 2.508], [5.112, 4.59, 3.733], [2.278, 3.448, 4.138], [3.445, 1.448, 2.409], [0.716, 8.861, 1.686], [10.607, 2.301, 5.311], [7.388, 1.408, 10.384], [8.198, 8.752, 0.714], [3.343, 6.835, 1.634], [7.572, 7.56, 6.286], [1.278, 6.182, 9.983], [6.315, 2.912, 1.914], [5.264, 9.648, 10.477], [5.059, 8.596, 7.284], [9.522, 6.347, 0.828], [6.258, 10.385, 3.175], [9.231, 5.133, 8.0], [1.715, 1.374, 10.527], [1.053, 2.219, 7.78], [2.128, 7.363, 7.089]], "Sn": [[3.066, 5.549, 0.069], [2.219, 7.869, 2.998], [6.155, 3.297, 10.531], [6.988, 3.931, 3.669], [1.657, 3.129, 6.013]], "Zn": [[3.246, 2.313, 0.725], [7.184, 8.853, 2.457], [2.786, 5.416, 7.604], [7.135, 9.981, 10.318], [9.317, 4.296, 1.055], [7.272, 1.229, 2.051], [5.266, 6.159, 8.854], [4.488, 8.356, 0.988], [7.049, 1.2, 8.313], [3.679, 2.511, 8.52], [4.057, 3.01, 3.496], [1.45, 10.181, 5.237], [4.1, 7.423, 6.125], [1.063, 3.172, 9.536], [8.898, 8.561, 5.369], [9.434, 1.316, 0.001], [8.387, 5.756, 6.375], [10.104, 8.724, 0.089], [10.025, 1.979, 3.448], [5.683, 4.091, 6.724], [10.0, 6.073, 9.456], [1.915, 0.208, 1.679], [4.859, 6.324, 3.064], [9.579, 9.504, 8.09]]}}, "run_times": ["r²SCAN response to a field in our DFT code, 4 runs (98 to 102 atoms): 27 to 31 s each on one H100."]}